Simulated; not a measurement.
{"formula": "SrRuN3", "space_group": "P2/m", "property": "plasma frequency and Fermi velocity", "method": {"name": "r²SCAN", "program": "The DFT code and BoltzTraP2 26.3.1", "known_error": "In our tests on 28 metals, its plasma frequencies missed the measured ones by 13% in the median and were mostly too high, most of all in the magnets Fe and FeSn, at 1.7 and 2.6 times the measured."}, "notes": ["BoltzTraP2 interpolated the bands from 990 irreducible k-points. The sums over the Fermi surface are at 300 K, without spin–orbit coupling. The plasma frequency is Drude's, unscreened. All electrons are taken to have one mean free path λ, which isn't calculated. Correlations that make electrons heavier are left out."], "structure": {"cell": {"a": 5.62, "b": 3.772, "c": 7.297, "beta": 109.15}, "sites": [["Sr", "2m", 0.1726, 0, 0.8025], ["Ru", "2n", 0.3186, 0.5, 0.1841], ["N", "1b", 0, 0.5, 0], ["N", "1e", 0.5, 0.5, 0], ["N", "2n", 0.2495, 0.5, 0.4156], ["N", "2n", 0.3002, 0.5, 0.5891]], "relaxed_in": "r²SCAN", "starting_structure": "a calculated one from the Alexandria database"}, "values": {"plasma_frequency_eV": 2.68, "rms_fermi_velocity_1e5_m_per_s": 3.4, "resistivity_times_mean_free_path_1e-16_ohm_m2": 26.9, "lowest_plasma_frequency_eV": 1.41, "highest_plasma_frequency_eV": 3.92, "resistivity_times_mean_free_path_along_best_axis_1e-16_ohm_m2": 14.0, "resistivity_times_mean_free_path_along_worst_axis_1e-16_ohm_m2": 69.0}, "ground_state": {"method": "r²SCAN", "program": "dft", "energy_above_hull_meV_per_atom": 60, "magnetic_order": "none"}, "notes_on_the_results": {"notes": ["The plasma frequency is 3.92 eV normal to the ab plane, 2.04 along a and 1.41 along b, with a root mean square of 2.68. On their own k-mesh, these sums have 0.35 states per eV and atom at the Fermi level.", "The resistivity times λ is 14.0 × 10⁻¹⁶ Ω m² at 2° from the normal to the ab plane, 39.0 at 2° from a and 69.0 along b, with a harmonic mean of 26.9."]}, "run_times": {"this_property": ["r²SCAN single point with band energies, 5 runs (10 atoms, 320 k-points): from 10 s (bands at 144 k-points) to 17 s (bands at 320 k-points) on 16 vCPUs (AMD EPYC), summing to 62 s.", "BoltzTraP2, band interpolation and Boltzmann transport, 3 runs (10 atoms, 5 bands): from 4 s (396 irreducible k-points) to 5 s (990 irreducible k-points) on 4 vCPUs (AMD EPYC), summing to 14 s.", "Together these used 17 vCPU-minutes."]}}